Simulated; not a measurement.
{"formula": "C6H20N4Si", "space_group": "P-1", "property": "band gap", "method": {"name": "HSE06, without phonons or spin–orbit coupling, but for the values that name the coupling", "program": "dft", "known_error": "In our tests on crystals of molecules or rare-gas atoms, HSE06's gap was 2 to 4.6 eV narrower than our G₀W₀'s and 3.8 narrower than one measured band gap, though 0.3 above one edge of absorption."}, "notes": ["Coordinates of k are in the reciprocal axes of the conventional cell."], "values": {"band_gap_eV": 5.13, "gap_type": "indirect", "valence_top_at": "zone-boundary point k = (0.5, 0, 0)", "conduction_bottom_at": "Γ", "least_direct_gap_eV": 5.27, "least_direct_gap_at": "Γ", "band_gap_with_spin_orbit_eV": 5.13}, "structure": {"cell": {"a": 8.133, "b": 8.433, "c": 8.528, "alpha": 116.74, "beta": 98.01, "gamma": 89.83}, "sites": [["N", "2i", 0.1118, 0.2788, 0.1651], ["N", "2i", 0.1953, 0.7367, 0.0731], ["N", "2i", 0.2247, 0.9164, 0.2067], ["N", "2i", 0.2336, 0.4021, 0.1705], ["H", "2i", 0.0071, 0.9179, 0.3107], ["H", "2i", 0.0756, 0.4059, 0.586], ["H", "2i", 0.0726, 0.3683, 0.7735], ["H", "2i", 0.1587, 0.1724, 0.179], ["H", "2i", 0.1412, 0.8126, 0.6559], ["H", "2i", 0.1636, 0.0855, 0.4562], ["H", "2i", 0.1668, 0.9805, 0.8778], ["H", "2i", 0.1843, 0.8611, 0.4186], ["H", "2i", 0.2063, 0.6442, 0.12], ["H", "2i", 0.2632, 0.4274, 0.7292], ["H", "2i", 0.2461, 0.56, 0.4444], ["H", "2i", 0.2738, 0.2458, 0.9089], ["H", "2i", 0.3272, 0.8356, 0.8018], ["H", "2i", 0.3956, 0.3968, 0.3854], ["H", "2i", 0.4081, 0.2084, 0.0707], ["H", "2i", 0.4251, 0.0982, 0.3667], ["H", "2i", 0.4392, 0.4054, 0.0484], ["H", "2i", 0.4208, 0.5896, 0.3534], ["H", "2i", 0.4611, 0.8737, 0.3198], ["H", "2i", 0.4617, 0.9435, 0.1516], ["Si", "2i", 0.0977, 0.6899, 0.8626], ["C", "2i", 0.1306, 0.4506, 0.7248], ["C", "2i", 0.1405, 0.9464, 0.3562], ["C", "2i", 0.1924, 0.8435, 0.7926], ["C", "2i", 0.3291, 0.492, 0.3483], ["C", "2i", 0.3444, 0.3106, 0.0425], ["C", "2i", 0.4028, 0.9598, 0.2644]], "relaxed_in": "r²SCAN+rVV10", "starting_structure": "a measured one from the Crystallography Open Database"}, "ground_state": {"method": "r²SCAN+rVV10", "program": "dft", "energy_above_hull_meV_per_atom": 201, "band_gap_eV": 4.1, "magnetic_order": "none"}, "notes_on_the_results": {"notes": ["Spin–orbit coupling doesn't change the gap in r²SCAN on this structure, and so is taken not to change HSE06's.", "The remaining notes are on the crystal's structure and ground state.", "Its volume ends 6% smaller than in the measured structure from which it began. The calculation leaves out thermal and zero-point expansion."]}, "run_times": {"this_property": ["HSE06 single point with band energies (62 atoms, 18 k-points, bands at 7 k-points): 47 s on 32 vCPUs (Intel Xeon).", "r²SCAN single point, 2 runs (62 atoms): 7 s (3×3×3 k-mesh) and 18 s (100 k-points) on 16 vCPUs (AMD EPYC).", "r²SCAN single point with band energies, 2 runs (62 atoms, 3×3×3 k-mesh): 11 s (bands at 52 k-points) and 18 s (bands at 107 k-points) on 16 vCPUs (AMD EPYC).", "r²SCAN+SOC single point with band energies (62 atoms, 3×3×3 k-mesh, with a search for the band edges over many further k-points): 21 s on 16 vCPUs (Intel Xeon).", "Together these used 45 vCPU-minutes.", "Of these, the runs added for a study of the band edges with spin–orbit coupling (methods run: r²SCAN, r²SCAN+SOC) used 20 vCPU-minutes.", "A calculation may also rest on runs that weren't added for it."]}}